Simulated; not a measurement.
{"subject": "A step of wet etching: the Si–O bond of Si(OSiH₃)F₂–OSiH₃, attacked in water by water, helped by ethylenediamine, with 3 further water molecules", "context": "The cluster is a free molecule that stands for one site of SiO₂, with no lattice to hold it. The etchant is met in amine etchants and strippers. Clusters and etchants are crossed systematically, so this needn't be a workable etch, and one step's rate isn't a film's etch rate.", "cluster_smiles": "F[Si:1](F)(O[SiH3])[O:2][SiH3]", "etchant_smiles": "[OH2:3].NCCN", "numbered_atoms": "1 is the centre, 2 leaves it, and 3 or an atom like it attacks. Protons on N, O, S and halogens are free to move, so the names are of the starting forms.", "total_charge": 0, "method": {"search": "A learned potential (OrbMol-v2), with a correction for the solvent that we fitted to DFT, searched at random for the complexes, intermediates and saddles, with protons passing directly or by way of the other molecules. It kept only paths on which the named etchant breaks the named bond, though a water may bind the centre too, and which leave the cluster's other bonds whole. So an attack by another of the molecules, on another bond or on a capping group may be faster. Most of that search ran on a quicker network that we taught to copy the potential, which then refined the lowest. All structures are closed shells, so no path by way of radicals, or of the solid's own electrons and holes, was searched.", "structures_and_vibrations": "B3LYP-D4 in PySCF, in a C-PCM continuum of water with SMD's radii (but at least 2 Å for metals), then converged the lowest candidates, followed each saddle downhill to both its ends by relaxations in short steps, and gave the vibrations, by differences of its forces. Its basis is def2-SVP on H to F, and def2-TZVP on heavier atoms without the main groups' f functions, with diffuse functions on N, chalcogens and halogens. Every structure, vibration and energy here is from DFT or beyond. ", "energies": "Final energies are single points by PySCF, in the def2-TZVPD basis with density fitting, in SMD's continuum of water at 25 °C, with SMD18's radii for Br and I and at least 2 Å for each metal. Elements past Kr have def2's scalar-relativistic core potentials, and there is no other relativity, no spin–orbit coupling and no counterpoise correction. The second continuum is C-PCM, with 1.2 times the van der Waals radii (1.32 Å for H, and at least 2.4 Å for metals) and no surface tensions. The values in a vacuum are on the same structures. There most ions with two or more negative charges don't bind their last electrons, which only the basis holds in. CCSD(T) is a composite estimate of its basis limit in a vacuum, with ωB97M-V's solvation energy added: Hartree–Fock in quadruple zeta, MP2's correlation extrapolated from triple and quadruple zeta (both by PySCF), and Psi4's DLPNO-CCSD(T) less its local MP2 in triple zeta, with its normal cut-offs, but for a tight one on pairs and looser ones on triples. The bases are jun-cc-pV(n+d)Z for H, B to F and Al to Cl, cc-pwCVnZ for the d block, and aug-cc-pwCVnZ less its highest diffuse shell for the heavier p block, with core potentials from Cu on. The d block's outer cores and the heavier p block's d shells are correlated, and other cores are frozen. On 14 small reactions of ours, the local approximation was 0.014 eV (0.6% of their mean size) from canonical CCSD(T) on average, and at most 0.04 eV (3%), and bound every complex a little too weakly.", "charges_and_bond_orders": "Charges, Wiberg's bond orders (both in intrinsic atomic orbitals) and frontier levels are ωB97M-V's in SMD. Atoms are numbered by their lines in that point's own structure, and angles are in degrees.", "free_energies": "A free energy adds to each method's energy the zero-point and thermal terms of a rigid rotor and harmonic oscillator, with Grimme's free-rotor entropy for soft modes, at 1 mol/L. Each state is the lowest arrangement that was found for it, with no symmetry number or entropy of conformers, so values are for one bond. Changes of conformer and of hydrogen bonds, the moves of protons away from an intermediate's centre or within the reactants' and products' complexes, and a metal's uptake of water are all taken to be fast.", "barriers_and_rates": "The barrier is the largest rise in free energy along the path, from the separate reactants, their complex, or any intermediate that is reached before that rise's top. B3LYP-D4, with estimated thermal terms, judges which minima off the path are so reached. But where such a minimum seemed deep enough to raise the barrier, and its way in lay within about 30 kJ/mol of that top, ωB97M-V at 25 °C settles it for all methods. Every method's barrier is along the path that is lowest by ωB97M-V, which needn't be its own lowest. Rates are Eyring's, with no tunnelling or recrossing. The continuum is that of pure water at 25 °C at every temperature, which is a rough stand-in for a hot or concentrated bath, and its own entropy is counted in the energy. Bringing molecules together costs a gas's entropy here, so a barrier from the separate reactants probably grows too fast with temperature, by roughly 15 kJ/mol in 100 K, and these rates give no reliable activation energy."}, "known_errors": "These calculations missed their check against measurements, in every method. On 31 measured rates of molecules in water, ωB97M-V's barriers are 13 kJ/mol (17%) off on average, which is over a hundredfold in rate. It orders 49 of 53 clearly different pairs of molecules' rates rightly, but its differences are about as far off as the measured ones are large. Against 19 etch rates of Si, Ge and their compounds, each taken as one site's barrier, it's 27 kJ/mol (30%) off, and orders only 16 of 21 clear pairs rightly, so it doesn't predict selectivities. Its 22 activation energies are 30 kJ/mol (51%) too low on average. No molecule tested an oxidation, fluoride's attack on Si, or any bond of Si or Ge but Si–O, and nothing tested HfO₂, ZrO₂, a low-k film or any III–V compound but AlN. For Si–O bonds, ωB97M-V's barriers are 13 kJ/mol (19%) too high on average for four methylsiloxanes with H₃O⁺ and OH⁻, but 30 (30%) too low against six etch rates of silica. Water's own path also runs in such a bath, so a barrier above water's doesn't mean that this etchant slows the step. In our own tests, three new searches in place of the one, with an earlier and less thorough way of following them up, moved 102 barriers by 4 kJ/mol (6%) on average, 13 of them by over 10, and by at most 26. Converging and vibrating the structures again in a triple-zeta basis on every atom moved 21 smaller cases' barriers by 1.2 kJ/mol (1.4%) on average, and by at most 4. The forces leave out the grid's response. Adding it, on a finer grid, moved 34 structures' free energies by 0.3 kJ/mol on average (0.4% of a typical barrier), and by at most 3.", "separate_reactants": {"about": "The zero of every level is the cluster alone at 1 mol/L, and the etchant together with its waters at 1 mol/L, each in the continuum.", "cluster": {"centre": "Si2", "centre's_charge": 2.09, "centre's_neighbours": [{"atoms": "Si2–O6", "group": "O(Si), which leaves", "length_ang": 1.59, "bond_order": 0.78, "charge": -1.02, "hydrogen_bonds_accepted": 0}, {"atoms": "Si2–F1", "group": "F", "length_ang": 1.597, "bond_order": 0.64, "charge": -0.58, "hydrogen_bonds_accepted": 0, "angle_from_the_leaving_atom": 109}, {"atoms": "Si2–F3", "group": "F", "length_ang": 1.596, "bond_order": 0.64, "charge": -0.58, "hydrogen_bonds_accepted": 0, "angle_from_the_leaving_atom": 109}, {"atoms": "Si2–O4", "group": "O(Si)", "length_ang": 1.589, "bond_order": 0.78, "charge": -1.02, "hydrogen_bonds_accepted": 0, "angle_from_the_leaving_atom": 115}], "highest_filled_eV": -11.351, "lowest_empty_eV": 0.655, "imaginary_modes_counted_as_real_per_cm": ["36i"]}, "etchant_with_its_waters": {"molecules": "C₂H₈N₂ + 4 H₂O", "highest_filled_eV": -9.673}}, "mechanism": "associative: the centre takes a new group, and the bond breaks afterwards", "lowest_path_found": [{"point": "the reactants' complex", "molecules": "Si₃H₆O₂F₂ + C₂H₈N₂ + 4 H₂O", "free_energy_at_25_C_kJ_per_mol": {"ωB97M-V": 26.8, "PBE0-D3(BJ)": 31.3, "r²SCAN-D4": 25.5, "LC-ωPBE-D3(BJ)": 31.4, "ωB97M-V in C-PCM": 25.9}, "energy_without_thermal_terms_by_ωB97M-V_kJ_per_mol": -36.8, "centre": "Si2", "centre's_charge": 2.06, "centre's_neighbours": [{"atoms": "Si2–O6", "group": "O(Si), which leaves", "length_ang": 1.595, "bond_order": 0.77, "charge": -1.01, "hydrogen_bonds_accepted": 0}, {"atoms": "Si2–F1", "group": "F", "length_ang": 1.598, "bond_order": 0.64, "charge": -0.57, "hydrogen_bonds_accepted": 0, "angle_from_the_leaving_atom": 113}, {"atoms": "Si2–F3", "group": "F", "length_ang": 1.606, "bond_order": 0.63, "charge": -0.58, "hydrogen_bonds_accepted": 0, "angle_from_the_leaving_atom": 106}, {"atoms": "Si2–O4", "group": "O(Si)", "length_ang": 1.596, "bond_order": 0.77, "charge": -1.01, "hydrogen_bonds_accepted": 0, "angle_from_the_leaving_atom": 117}]}, {"point": "saddle 1", "what": "Between the two ends of its descents, Si2–O14 forms.", "unstable_mode_per_cm": "117i", "that_mode_mostly_changes": ["Si2–O14"], "free_energy_at_25_C_kJ_per_mol": {"ωB97M-V": 34.8, "PBE0-D3(BJ)": 39.9, "r²SCAN-D4": 35.6, "LC-ωPBE-D3(BJ)": 38.8, "ωB97M-V in C-PCM": 32.0}, "energy_without_thermal_terms_by_ωB97M-V_kJ_per_mol": -29.8, "centre": "Si2", "centre's_charge": 2.02, "centre's_neighbours": [{"atoms": "Si2–O6", "group": "O(Si), which leaves", "length_ang": 1.611, "bond_order": 0.76, "charge": -1.01, "hydrogen_bonds_accepted": 0}, {"atoms": "Si2–F1", "group": "F", "length_ang": 1.604, "bond_order": 0.63, "charge": -0.57, "hydrogen_bonds_accepted": 0, "angle_from_the_leaving_atom": 116}, {"atoms": "Si2–F3", "group": "F", "length_ang": 1.633, "bond_order": 0.59, "charge": -0.6, "hydrogen_bonds_accepted": 0, "angle_from_the_leaving_atom": 100}, {"atoms": "Si2–O4", "group": "O(Si)", "length_ang": 1.607, "bond_order": 0.74, "charge": -1.01, "hydrogen_bonds_accepted": 0, "angle_from_the_leaving_atom": 119}, {"atoms": "Si2–O14", "group": "OH₂", "length_ang": 2.39, "bond_order": 0.18, "charge": -0.76, "hydrogen_bonds_accepted": 0, "angle_from_the_leaving_atom": 81}]}, {"point": "intermediate 1", "what": "an adduct", "molecules": "Si₃H₈O₃F₂ + C₂H₈N₂ + 3 H₂O", "free_energy_at_25_C_kJ_per_mol": {"ωB97M-V": 22.0, "PBE0-D3(BJ)": 21.6, "r²SCAN-D4": 16.0, "LC-ωPBE-D3(BJ)": 20.5, "ωB97M-V in C-PCM": 22.7}, "energy_without_thermal_terms_by_ωB97M-V_kJ_per_mol": -47.9, "centre": "Si2", "centre's_charge": 1.97, "centre's_neighbours": [{"atoms": "Si2–O6", "group": "O(Si), which leaves", "length_ang": 1.645, "bond_order": 0.7, "charge": -1.02, "hydrogen_bonds_accepted": 0}, {"atoms": "Si2–F1", "group": "F", "length_ang": 1.636, "bond_order": 0.6, "charge": -0.6, "hydrogen_bonds_accepted": 0, "angle_from_the_leaving_atom": 118}, {"atoms": "Si2–F3", "group": "F", "length_ang": 1.693, "bond_order": 0.52, "charge": -0.63, "hydrogen_bonds_accepted": 0, "angle_from_the_leaving_atom": 93}, {"atoms": "Si2–O4", "group": "O(Si)", "length_ang": 1.648, "bond_order": 0.69, "charge": -1.02, "hydrogen_bonds_accepted": 0, "angle_from_the_leaving_atom": 119}, {"atoms": "Si2–O14", "group": "OH₂", "length_ang": 1.865, "bond_order": 0.42, "charge": -0.73, "hydrogen_bonds_accepted": 0, "angle_from_the_leaving_atom": 91}], "imaginary_modes_counted_as_real_per_cm": ["13i"]}, {"point": "saddle 2", "what": "Between the two ends of its descents, H34 moves from O14 to O15 and H37 moves from O15 to N12.", "unstable_mode_per_cm": "975i", "that_mode_mostly_changes": ["O15–H34", "O14–H34", "N12–H37", "O15–H37"], "free_energy_at_25_C_kJ_per_mol": {"ωB97M-V": 22.5, "PBE0-D3(BJ)": 16.0, "r²SCAN-D4": 6.3, "LC-ωPBE-D3(BJ)": 16.0, "ωB97M-V in C-PCM": 24.3}, "energy_without_thermal_terms_by_ωB97M-V_kJ_per_mol": -35.0, "centre": "Si2", "centre's_charge": 1.96, "centre's_neighbours": [{"atoms": "Si2–O6", "group": "O(Si), which leaves", "length_ang": 1.657, "bond_order": 0.69, "charge": -1.02, "hydrogen_bonds_accepted": 0}, {"atoms": "Si2–F1", "group": "F", "length_ang": 1.646, "bond_order": 0.59, "charge": -0.6, "hydrogen_bonds_accepted": 0, "angle_from_the_leaving_atom": 118}, {"atoms": "Si2–F3", "group": "F", "length_ang": 1.712, "bond_order": 0.5, "charge": -0.64, "hydrogen_bonds_accepted": 0, "angle_from_the_leaving_atom": 91}, {"atoms": "Si2–O4", "group": "O(Si)", "length_ang": 1.66, "bond_order": 0.68, "charge": -1.02, "hydrogen_bonds_accepted": 0, "angle_from_the_leaving_atom": 119}, {"atoms": "Si2–O14", "group": "OH₂", "length_ang": 1.797, "bond_order": 0.49, "charge": -0.79, "hydrogen_bonds_accepted": 0, "angle_from_the_leaving_atom": 93}], "other_changing_bonds": [{"atoms": "N12–H37", "length_ang": 1.384, "bond_order": 0.35}, {"atoms": "O14–H34", "length_ang": 1.188, "bond_order": 0.43}, {"atoms": "O15–H34", "length_ang": 1.228, "bond_order": 0.41}, {"atoms": "O15–H37", "length_ang": 1.141, "bond_order": 0.51}]}, {"point": "intermediate 2", "what": "an adduct", "molecules": "Si₃H₇O₃F₂⁻ + C₂H₉N₂⁺ + 3 H₂O", "free_energy_at_25_C_kJ_per_mol": {"ωB97M-V": -31.5, "PBE0-D3(BJ)": -26.6, "r²SCAN-D4": -34.8, "LC-ωPBE-D3(BJ)": -31.6, "ωB97M-V in C-PCM": -27.1}, "energy_without_thermal_terms_by_ωB97M-V_kJ_per_mol": -112.2, "centre": "Si2", "centre's_charge": 1.92, "centre's_neighbours": [{"atoms": "Si2–O6", "group": "O(Si), which leaves", "length_ang": 1.661, "bond_order": 0.68, "charge": -1.02, "hydrogen_bonds_accepted": 0}, {"atoms": "Si2–F1", "group": "F", "length_ang": 1.723, "bond_order": 0.47, "charge": -0.62, "hydrogen_bonds_accepted": 1, "angle_from_the_leaving_atom": 91}, {"atoms": "Si2–F3", "group": "F", "length_ang": 1.789, "bond_order": 0.42, "charge": -0.62, "hydrogen_bonds_accepted": 1, "angle_from_the_leaving_atom": 89}, {"atoms": "Si2–O4", "group": "O(Si)", "length_ang": 1.664, "bond_order": 0.67, "charge": -1.02, "hydrogen_bonds_accepted": 0, "angle_from_the_leaving_atom": 118}, {"atoms": "Si2–O8", "group": "OH", "length_ang": 1.655, "bond_order": 0.73, "charge": -0.91, "hydrogen_bonds_accepted": 1, "angle_from_the_leaving_atom": 121}]}, {"point": "saddle 3", "what": "Between the two ends of its descents, H25 moves from O8 to N9.", "unstable_mode_per_cm": "838i", "that_mode_mostly_changes": ["N9–H25", "O8–H25"], "free_energy_at_25_C_kJ_per_mol": {"ωB97M-V": -19.2, "PBE0-D3(BJ)": -19.8, "r²SCAN-D4": -30.3, "LC-ωPBE-D3(BJ)": -24.3, "ωB97M-V in C-PCM": -11.4}, "energy_without_thermal_terms_by_ωB97M-V_kJ_per_mol": -88.8, "note": "By ωB97M-V, with the thermal terms, it lies under a neighbouring minimum, and so is no barrier from that side.", "centre": "Si2", "centre's_charge": 1.91, "centre's_neighbours": [{"atoms": "Si2–O6", "group": "O(Si), which leaves", "length_ang": 1.667, "bond_order": 0.68, "charge": -1.02, "hydrogen_bonds_accepted": 0}, {"atoms": "Si2–F1", "group": "F", "length_ang": 1.701, "bond_order": 0.5, "charge": -0.65, "hydrogen_bonds_accepted": 0, "angle_from_the_leaving_atom": 91}, {"atoms": "Si2–F3", "group": "F", "length_ang": 1.861, "bond_order": 0.36, "charge": -0.62, "hydrogen_bonds_accepted": 1, "angle_from_the_leaving_atom": 87}, {"atoms": "Si2–O4", "group": "O(Si)", "length_ang": 1.668, "bond_order": 0.68, "charge": -1.02, "hydrogen_bonds_accepted": 0, "angle_from_the_leaving_atom": 119}, {"atoms": "Si2–O8", "group": "OH", "length_ang": 1.637, "bond_order": 0.77, "charge": -0.95, "hydrogen_bonds_accepted": 2, "angle_from_the_leaving_atom": 120}], "other_changing_bonds": [{"atoms": "O8–H25", "length_ang": 1.208, "bond_order": 0.42}, {"atoms": "N9–H25", "length_ang": 1.296, "bond_order": 0.43}]}, {"point": "intermediate 3", "what": "an adduct", "molecules": "Si₃H₆O₃F₂²⁻ + C₂H₁₀N₂²⁺ + 3 H₂O", "free_energy_at_25_C_kJ_per_mol": {"ωB97M-V": -11.7, "PBE0-D3(BJ)": -12.1, "r²SCAN-D4": -21.1, "LC-ωPBE-D3(BJ)": -17.0, "ωB97M-V in C-PCM": -1.4}, "energy_without_thermal_terms_by_ωB97M-V_kJ_per_mol": -91.8, "centre": "Si2", "centre's_charge": 1.89, "centre's_neighbours": [{"atoms": "Si2–O6", "group": "O(Si), which leaves", "length_ang": 1.669, "bond_order": 0.67, "charge": -1.02, "hydrogen_bonds_accepted": 0}, {"atoms": "Si2–F1", "group": "F", "length_ang": 1.7, "bond_order": 0.5, "charge": -0.65, "hydrogen_bonds_accepted": 0, "angle_from_the_leaving_atom": 92}, {"atoms": "Si2–F3", "group": "F", "length_ang": 1.95, "bond_order": 0.31, "charge": -0.63, "hydrogen_bonds_accepted": 1, "angle_from_the_leaving_atom": 85}, {"atoms": "Si2–O4", "group": "O(Si)", "length_ang": 1.668, "bond_order": 0.67, "charge": -1.02, "hydrogen_bonds_accepted": 0, "angle_from_the_leaving_atom": 118}, {"atoms": "Si2–O8", "group": "O", "length_ang": 1.612, "bond_order": 0.85, "charge": -1.02, "hydrogen_bonds_accepted": 3, "angle_from_the_leaving_atom": 120}]}, {"point": "saddle 4", "what": "Between the two ends of its descents, Si2–O6 breaks.", "unstable_mode_per_cm": "182i", "that_mode_mostly_changes": ["Si2–O6"], "free_energy_at_25_C_kJ_per_mol": {"ωB97M-V": 19.8, "PBE0-D3(BJ)": 15.9, "r²SCAN-D4": 8.2, "LC-ωPBE-D3(BJ)": 16.1, "ωB97M-V in C-PCM": 25.5}, "energy_without_thermal_terms_by_ωB97M-V_kJ_per_mol": -60.9, "centre": "Si2", "centre's_charge": 1.94, "centre's_neighbours": [{"atoms": "Si2–O6", "group": "O(Si), which leaves", "length_ang": 2.329, "bond_order": 0.2, "charge": -1.03, "hydrogen_bonds_accepted": 1}, {"atoms": "Si2–F1", "group": "F", "length_ang": 1.629, "bond_order": 0.59, "charge": -0.58, "hydrogen_bonds_accepted": 0, "angle_from_the_leaving_atom": 80}, {"atoms": "Si2–F3", "group": "F", "length_ang": 1.664, "bond_order": 0.55, "charge": -0.63, "hydrogen_bonds_accepted": 0, "angle_from_the_leaving_atom": 171}, {"atoms": "Si2–O4", "group": "O(Si)", "length_ang": 1.641, "bond_order": 0.71, "charge": -1.02, "hydrogen_bonds_accepted": 0, "angle_from_the_leaving_atom": 80}, {"atoms": "Si2–O13", "group": "O", "length_ang": 1.586, "bond_order": 0.91, "charge": -1.03, "hydrogen_bonds_accepted": 3, "angle_from_the_leaving_atom": 86}]}, {"point": "the products' complex", "molecules": "Si₂H₅O₃F₂⁻ + C₂H₁₀N₂²⁺ + SiH₃O⁻ + 2 H₂O", "free_energy_at_25_C_kJ_per_mol": {"ωB97M-V": -12.5, "PBE0-D3(BJ)": -15.0, "r²SCAN-D4": -23.7, "LC-ωPBE-D3(BJ)": -17.6, "ωB97M-V in C-PCM": 0.4}, "energy_without_thermal_terms_by_ωB97M-V_kJ_per_mol": -92.5, "centre": "Si2", "centre's_charge": 1.93, "centre's_neighbours": [{"atoms": "Si2–O6", "group": "O(Si), which leaves", "length_ang": 4.53, "bond_order": 0, "charge": -1.07, "hydrogen_bonds_accepted": 2}, {"atoms": "Si2–F1", "group": "F", "length_ang": 1.727, "bond_order": 0.46, "charge": -0.63, "hydrogen_bonds_accepted": 1}, {"atoms": "Si2–F3", "group": "F", "length_ang": 1.737, "bond_order": 0.47, "charge": -0.65, "hydrogen_bonds_accepted": 0}, {"atoms": "Si2–O4", "group": "O(Si)", "length_ang": 1.677, "bond_order": 0.64, "charge": -1.03, "hydrogen_bonds_accepted": 1}, {"atoms": "Si2–O8", "group": "OH", "length_ang": 1.667, "bond_order": 0.7, "charge": -0.9, "hydrogen_bonds_accepted": 1}, {"atoms": "Si2–O13", "group": "OH", "length_ang": 1.672, "bond_order": 0.72, "charge": -0.92, "hydrogen_bonds_accepted": 0}]}], "barrier": {"at_25_C_kJ_per_mol": {"ωB97M-V": 51.3, "PBE0-D3(BJ)": 42.5, "r²SCAN-D4": 43.0, "LC-ωPBE-D3(BJ)": 47.7, "ωB97M-V in C-PCM": 52.6}, "range_over_the_methods_kJ_per_mol": 10.1, "that_range_as_percent_of_ωB97M-V's_barrier": 20, "by_ωB97M-V_it_runs": "from intermediate 2 to saddle 4", "its_parts_by_ωB97M-V_kJ_per_mol": {"energy_in_a_vacuum": 63.7, "the_continuum": -12.4, "zero_point_energy": -2.7, "thermal_enthalpy": -2.6, "minus_T_times_entropy": 5.3}, "the_same_rise_by_the_structures'_B3LYP-D4_kJ_per_mol": 38.7}, "rates": [{"celsius": 25, "barrier_by_ωB97M-V_kJ_per_mol": 51.3, "log10_of_the_rate_per_second_with_1_mol_per_L_of_etchant": {"ωB97M-V": 3.8, "PBE0-D3(BJ)": 5.4, "r²SCAN-D4": 5.3, "LC-ωPBE-D3(BJ)": 4.4, "ωB97M-V in C-PCM": 3.6}}, {"celsius": 80, "barrier_by_ωB97M-V_kJ_per_mol": 52.1, "log10_of_the_rate_per_second_with_1_mol_per_L_of_etchant": {"ωB97M-V": 5.2, "PBE0-D3(BJ)": 5.3, "r²SCAN-D4": 6.0, "LC-ωPBE-D3(BJ)": 5.5, "ωB97M-V in C-PCM": 5.0}}], "another_path": {"mechanism": "associative: the centre takes a new group, and the bond breaks afterwards", "points": ["the reactants' complex", {"point": "saddle 5", "what": "Between the two ends of its descents, Si2–O8 forms and H37 moves from O8 to N12.", "unstable_mode_per_cm": "165i", "that_mode_mostly_changes": ["Si2–O8"], "free_energy_at_25_C_kJ_per_mol": {"ωB97M-V": 36.3, "PBE0-D3(BJ)": 40.0, "r²SCAN-D4": 33.7, "LC-ωPBE-D3(BJ)": 39.6, "ωB97M-V in C-PCM": 37.8}, "energy_without_thermal_terms_by_ωB97M-V_kJ_per_mol": -33.9, "centre": "Si2", "centre's_charge": 2.01, "centre's_neighbours": [{"atoms": "Si2–O6", "group": "O(Si), which leaves", "length_ang": 1.612, "bond_order": 0.75, "charge": -1.01, "hydrogen_bonds_accepted": 0}, {"atoms": "Si2–F1", "group": "F", "length_ang": 1.61, "bond_order": 0.62, "charge": -0.57, "hydrogen_bonds_accepted": 0, "angle_from_the_leaving_atom": 117}, {"atoms": "Si2–F3", "group": "F", "length_ang": 1.636, "bond_order": 0.58, "charge": -0.61, "hydrogen_bonds_accepted": 0, "angle_from_the_leaving_atom": 99}, {"atoms": "Si2–O4", "group": "O(Si)", "length_ang": 1.612, "bond_order": 0.74, "charge": -1.01, "hydrogen_bonds_accepted": 0, "angle_from_the_leaving_atom": 121}, {"atoms": "Si2–O8", "group": "OH₂", "length_ang": 2.317, "bond_order": 0.2, "charge": -0.73, "hydrogen_bonds_accepted": 1, "angle_from_the_leaving_atom": 83}], "other_changing_bonds": [{"atoms": "O8–H37", "length_ang": 1.032, "bond_order": 0.66}]}, "intermediate 2", "saddle 3", "intermediate 3", "saddle 4", "the products' complex"], "barrier_at_25_C_kJ_per_mol": {"ωB97M-V": 51.3, "PBE0-D3(BJ)": 42.5, "r²SCAN-D4": 43.0, "LC-ωPBE-D3(BJ)": 47.7, "ωB97M-V in C-PCM": 52.6}}, "net_reaction": {"about": "That bond's reaction with the neutral reagent, between separate molecules in the continuum with no explicit water, each at 1 mol/L but for water, which is pure. Against eight measured equilibria, ωB97M-V's net reactions are 28 kJ/mol (109%) too favourable for the four in which HF replaces a borate's OH, and 6 (47%) off on average for the rest.", "smiles": "F[Si](F)(O[SiH3])O[SiH3] + O >> O[SiH3] + O[Si](F)(F)O[SiH3]", "free_energy_at_25_C_kJ_per_mol": {"ωB97M-V": 6.5, "PBE0-D3(BJ)": 7.6, "r²SCAN-D4": 5.5, "LC-ωPBE-D3(BJ)": 9.4, "CCSD(T)": 9.1, "ωB97M-V in C-PCM": 7.0}, "energy_without_thermal_terms_by_ωB97M-V_kJ_per_mol": 17.1}, "other_saddles_or_held_points": {"about": "These are the structures' own B3LYP-D4 energies, with no thermal terms, above the reactants' complex. None is on the paths above.", "list": [{"between": ["the products' complex", "intermediate 2"], "is_a_saddle": true, "energy_kJ_per_mol": -35.2, "changing_bonds_ang": ["Si–O 2.33", "N–H 1.09", "O–H 1.52"]}, {"between": ["intermediate 2", "an adduct"], "is_a_saddle": true, "energy_kJ_per_mol": -28.6, "changing_bonds_ang": ["Si–O 2.80"]}, {"between": ["intermediate 2", "an adduct"], "is_a_saddle": true, "energy_kJ_per_mol": -19.8, "changing_bonds_ang": ["Si–N 3.08"]}, {"between": ["the products' complex", "an adduct"], "is_a_saddle": true, "energy_kJ_per_mol": -18.2, "changing_bonds_ang": ["Si–O 2.74"]}, {"between": ["an adduct", "an adduct"], "is_a_saddle": true, "energy_kJ_per_mol": -6.3, "changing_bonds_ang": ["N–H 1.33", "O–H 1.16", "O–H 1.26", "O–H 1.18"]}, {"between": ["an adduct", "an adduct"], "is_a_saddle": true, "energy_kJ_per_mol": -6.0, "changing_bonds_ang": ["Si–O 2.86"]}, {"between": ["an adduct", "an adduct"], "is_a_saddle": true, "energy_kJ_per_mol": 4.4, "changing_bonds_ang": ["N–H 4.51"]}, {"between": ["the reactants' complex", "an adduct"], "is_a_saddle": true, "energy_kJ_per_mol": 15.5, "changing_bonds_ang": ["Si–N 2.76"]}]}, "starts_in_the_search": 9528, "series": ["Si–OSiH₃, with F or OSiH₃ on the centre, in which what changes is the number of OSiH₃ groups on the centre", "Si(OSiH₃)–OSiH₃, with OH or F on the centre, in which what changes is the number of F groups on the centre", "Si(OSiH₃)F₂–OSiH₃ with each etchant"], "structures_ang": {"the separate cluster": ["F 0.261 2.665 0.626", "Si -0.542 1.388 0.104", "F -1.991 1.951 -0.260", "O 0.155 0.840 -1.214", "Si 0.895 -0.224 -2.245", "O -0.681 0.331 1.283", "Si -0.407 -1.057 2.145", "H 0.279 -0.064 -3.579", "H 0.693 -1.600 -1.737", "H 2.336 0.105 -2.293", "H 0.588 -1.880 1.422", "H 0.105 -0.674 3.479", "H -1.691 -1.781 2.269"], "the reactants' complex": ["F 0.642 1.505 -2.102", "Si 1.423 0.212 -2.624", "F 2.150 0.782 -3.938", "O 2.592 -0.220 -1.626", "Si 3.223 -1.331 -0.569", "O 0.439 -0.933 -3.141", "Si -0.587 -2.196 -2.822", "O 0.054 -0.610 -0.227", "N -1.237 2.596 0.225", "C -0.688 2.993 1.532", "C -0.109 1.822 2.315", "N 0.999 1.168 1.599", "O -0.044 -2.822 1.312", "O -2.502 -1.671 2.157", "O -2.600 0.278 0.146", "H 2.992 -0.875 0.816", "H 2.594 -2.649 -0.800", "H 4.676 -1.405 -0.840", "H -1.840 -1.689 -2.226", "H 0.067 -3.173 -1.927", "H -0.875 -2.827 -4.130", "H 1.476 0.514 2.223", "H -0.482 2.368 -0.425", "H -1.735 3.384 -0.192", "H -0.903 -0.395 -0.237", "H -1.503 3.432 2.128", "H 0.090 3.774 1.425", "H -0.893 1.067 2.493", "H 0.206 2.204 3.303", "H 1.704 1.858 1.327", "H -0.147 -3.591 0.732", "H -1.678 -2.147 1.914", "H 0.054 -2.047 0.694", "H -3.240 0.309 -0.580", "H -2.584 -0.974 1.471", "H -2.171 1.203 0.194", "H 0.436 0.087 0.400"], "saddle 1": ["F -0.625 1.178 -2.453", "Si 0.266 2.163 -1.553", "F -0.673 3.489 -1.706", "O 0.219 1.910 0.034", "Si -0.132 2.451 1.552", "O 1.627 2.700 -2.228", "Si 3.184 2.256 -2.588", "O 0.401 -0.993 3.043", "N -2.095 -1.815 2.342", "C -2.676 -1.129 1.177", "C -1.720 -1.110 -0.013", "N -1.371 -2.425 -0.568", "O 2.208 -0.714 1.035", "O 1.553 0.150 -1.478", "O 0.353 -2.027 -2.620", "H 1.043 2.204 2.417", "H -1.306 1.712 2.065", "H -0.429 3.903 1.512", "H 3.217 1.216 -3.638", "H 3.823 3.488 -3.113", "H 3.912 1.819 -1.377", "H 0.297 -0.203 3.594", "H 1.528 -0.777 1.756", "H -0.542 -1.266 2.782", "H -2.716 -1.719 3.149", "H -3.637 -1.584 0.867", "H -2.888 -0.087 1.465", "H -2.176 -0.509 -0.815", "H -0.786 -0.604 0.273", "H -2.214 -2.943 -0.827", "H -0.881 -2.997 0.124", "H 2.903 -0.144 1.396", "H 1.740 -0.144 -0.553", "H 1.119 -0.619 -1.925", "H -2.029 -2.820 2.168", "H -0.166 -1.795 -3.405", "H -0.331 -2.215 -1.893"], "intermediate 1": ["F -0.519 1.400 -2.628", "Si 0.473 1.970 -1.459", "F -0.323 3.463 -1.524", "O 0.147 1.768 0.144", "Si -0.691 2.625 1.277", "O 1.912 2.627 -1.908", "Si 3.423 2.097 -2.306", "O 0.702 -0.823 2.870", "N -1.751 -1.928 2.468", "C -2.528 -1.253 1.416", "C -1.746 -1.146 0.110", "N -1.414 -2.423 -0.540", "O 2.194 -0.856 0.636", "O 1.224 0.263 -1.484", "O 0.097 -1.743 -2.642", "H -0.574 1.882 2.553", "H -2.123 2.732 0.908", "H -0.121 3.982 1.457", "H 3.387 1.234 -3.510", "H 4.232 3.304 -2.597", "H 4.044 1.356 -1.182", "H 0.531 0.089 3.150", "H 1.638 -0.817 1.464", "H -0.219 -1.226 2.719", "H -2.265 -1.905 3.351", "H -3.495 -1.757 1.228", "H -2.757 -0.232 1.764", "H -2.333 -0.544 -0.602", "H -0.808 -0.604 0.288", "H -2.261 -2.965 -0.733", "H -0.828 -3.003 0.064", "H 3.051 -0.475 0.880", "H 1.588 -0.127 -0.620", "H 0.754 -0.492 -1.988", "H -1.634 -2.920 2.247", "H -0.481 -1.492 -3.379", "H -0.528 -2.063 -1.896"], "saddle 2": ["F -0.503 1.431 -2.690", "Si 0.504 1.930 -1.488", "F -0.287 3.447 -1.533", "O 0.152 1.757 0.125", "Si -0.682 2.657 1.222", "O 1.942 2.627 -1.925", "Si 3.440 2.059 -2.309", "O 0.668 -0.782 2.867", "N -1.738 -2.005 2.461", "C -2.559 -1.351 1.430", "C -1.778 -1.115 0.144", "N -1.322 -2.340 -0.543", "O 2.217 -0.859 0.649", "O 1.199 0.273 -1.532", "O 0.069 -1.618 -2.519", "H -0.612 1.931 2.514", "H -2.107 2.798 0.835", "H -0.082 4.001 1.404", "H 3.404 1.206 -3.522", "H 4.286 3.245 -2.584", "H 4.039 1.295 -1.187", "H 0.453 0.137 3.088", "H 1.649 -0.808 1.465", "H -0.231 -1.227 2.714", "H -2.244 -2.024 3.349", "H -3.479 -1.925 1.206", "H -2.875 -0.369 1.817", "H -2.408 -0.552 -0.562", "H -0.892 -0.501 0.349", "H -2.113 -2.941 -0.789", "H -0.704 -2.894 0.056", "H 3.069 -0.475 0.905", "H 1.581 -0.081 -0.680", "H 0.630 -0.629 -2.056", "H -1.572 -2.986 2.222", "H -0.515 -1.330 -3.238", "H -0.596 -1.985 -1.667"], "intermediate 2": ["F -0.518 -3.146 -0.220", "Si 0.222 -1.760 0.487", "F 1.005 -0.324 1.210", "O 1.283 -1.678 -0.792", "Si 2.759 -1.029 -1.090", "O 0.659 -2.650 1.819", "Si 1.424 -2.317 3.237", "O -1.225 -0.959 0.432", "N -1.779 1.439 1.563", "C -1.660 2.646 0.733", "C -0.222 3.120 0.612", "N 0.655 2.118 -0.056", "O -1.210 -3.104 -2.863", "O -2.100 -0.536 -2.133", "O -0.233 1.372 -2.602", "H 3.244 -1.599 -2.370", "H 2.699 0.447 -1.227", "H 3.721 -1.370 -0.012", "H 1.450 -3.580 4.015", "H 0.697 -1.291 4.024", "H 2.820 -1.868 3.017", "H 0.297 1.860 -1.012", "H -2.768 1.230 1.717", "H -1.383 1.608 2.492", "H -1.306 -0.053 0.872", "H -2.240 3.494 1.138", "H -2.065 2.424 -0.267", "H -0.184 4.042 0.017", "H 0.209 3.329 1.602", "H 1.603 2.492 -0.179", "H 0.748 1.242 0.495", "H -0.403 -3.107 -3.400", "H -0.896 -3.196 -1.937", "H -1.870 -0.683 -1.183", "H -1.838 -1.384 -2.555", "H -0.656 2.093 -3.091", "H -0.940 0.679 -2.493"], "saddle 3": ["F -0.220 -2.766 -1.853", "Si 0.410 -1.832 -0.579", "F 1.169 -0.897 0.840", "O 1.956 -2.004 -1.180", "Si 3.459 -1.599 -0.657", "O -0.136 -2.927 0.553", "Si -0.075 -2.982 2.195", "O -0.476 -0.506 -0.947", "N -1.364 1.017 0.825", "C -0.885 2.407 0.713", "C 0.537 2.593 1.213", "N 1.528 1.770 0.463", "O -4.130 0.716 -0.299", "O -2.750 -0.572 -2.298", "O 0.811 1.459 -2.275", "H 3.633 -0.130 -0.535", "H 3.790 -2.239 0.640", "H 4.415 -2.093 -1.680", "H -0.728 -1.806 2.821", "H 1.312 -3.107 2.705", "H -0.827 -4.197 2.601", "H 1.411 1.856 -0.572", "H -2.374 0.981 0.617", "H -1.237 0.657 1.776", "H -0.849 0.215 -0.053", "H -1.526 3.087 1.295", "H -0.960 2.705 -0.344", "H 0.822 3.647 1.100", "H 0.623 2.321 2.275", "H 2.486 2.048 0.701", "H 1.435 0.751 0.681", "H -3.702 0.253 -1.062", "H -4.481 1.538 -0.671", "H -1.864 -0.627 -1.833", "H -3.028 -1.491 -2.427", "H 0.322 0.677 -1.902", "H 1.496 1.082 -2.848"], "intermediate 3": ["F -0.201 -2.850 -1.934", "Si 0.406 -1.843 -0.704", "F 1.212 -0.867 0.778", "O 1.976 -2.077 -1.218", "Si 3.447 -1.640 -0.635", "O -0.176 -2.859 0.486", "Si -0.114 -2.816 2.128", "O -0.404 -0.509 -1.106", "N -1.389 0.982 0.822", "C -0.893 2.376 0.731", "C 0.529 2.545 1.235", "N 1.525 1.759 0.457", "O -4.038 0.626 -0.186", "O -2.739 -0.581 -2.249", "O 0.832 1.493 -2.264", "H 3.623 -0.168 -0.570", "H 3.734 -2.232 0.694", "H 4.448 -2.171 -1.596", "H -0.728 -1.588 2.694", "H 1.261 -2.977 2.659", "H -0.917 -3.976 2.597", "H 1.404 1.875 -0.577", "H -2.408 0.943 0.603", "H -1.251 0.584 1.758", "H -0.923 0.335 0.080", "H -1.544 3.023 1.333", "H -0.978 2.686 -0.320", "H 0.799 3.607 1.159", "H 0.614 2.241 2.288", "H 2.479 2.042 0.702", "H 1.444 0.725 0.639", "H -3.653 0.179 -0.986", "H -4.468 1.426 -0.526", "H -1.811 -0.619 -1.840", "H -2.994 -1.504 -2.395", "H 0.365 0.677 -1.897", "H 1.531 1.152 -2.840"], "saddle 4": ["F -1.826 1.751 -1.768", "Si -0.803 0.514 -2.046", "F -0.343 1.076 -3.542", "O -1.530 -0.852 -2.591", "Si -2.374 -2.120 -1.951", "O -1.781 -0.226 -0.066", "Si -3.024 0.487 0.675", "O 2.564 2.099 -1.832", "N -0.086 -1.750 1.194", "C 0.448 -1.075 2.403", "C 1.425 0.040 2.080", "N 0.823 1.153 1.304", "O 0.569 0.484 -1.251", "O 2.840 3.065 0.699", "O 1.850 -1.813 -0.931", "H -2.597 -3.025 -3.113", "H -3.709 -1.745 -1.436", "H -1.610 -2.893 -0.948", "H -4.189 0.749 -0.220", "H -2.658 1.802 1.289", "H -3.540 -0.359 1.797", "H 1.507 1.937 1.216", "H 3.306 1.551 -2.130", "H 0.667 -1.991 0.517", "H -0.809 -1.121 0.665", "H -0.407 -0.691 2.979", "H 0.971 -1.817 3.021", "H 1.810 0.446 3.025", "H 2.277 -0.338 1.497", "H 1.636 -2.398 -1.672", "H 0.595 0.863 0.294", "H -0.567 -2.618 1.452", "H -0.021 1.520 1.755", "H 2.807 2.785 -0.253", "H 2.591 4.001 0.697", "H 1.386 -0.949 -1.136", "H 1.805 1.457 -1.672"], "the products' complex": ["F -1.754 -1.720 1.697", "Si -2.110 -1.236 0.078", "F -2.514 -0.777 -1.548", "O -2.153 0.366 0.569", "Si -2.806 1.718 -0.112", "O 1.134 1.247 -1.881", "Si 0.865 2.600 -2.716", "O -0.616 -1.805 -0.396", "N 1.649 -1.800 1.158", "C 2.545 -0.652 0.851", "C 2.028 0.676 1.375", "N 0.812 1.168 0.678", "O -3.476 -2.197 0.159", "O 0.495 -1.123 -2.745", "O 0.184 -1.539 3.578", "H -2.752 2.784 0.919", "H -4.219 1.498 -0.505", "H -2.030 2.168 -1.291", "H 0.488 3.745 -1.829", "H 2.064 3.053 -3.491", "H -0.239 2.457 -3.715", "H 0.603 2.124 0.986", "H -0.322 -1.589 -1.321", "H 2.135 -2.688 0.995", "H 0.779 -1.808 0.557", "H 2.697 -0.624 -0.237", "H 3.513 -0.848 1.330", "H 1.821 0.621 2.453", "H 2.815 1.425 1.217", "H 0.943 1.199 -0.428", "H -0.030 0.615 0.892", "H 1.321 -1.789 2.150", "H -3.993 -2.185 -0.659", "H 0.742 -0.181 -2.464", "H -0.117 -1.018 -3.487", "H 0.104 -2.285 4.192", "H -0.604 -1.601 2.995"], "saddle 5": ["F 0.512 1.517 -2.060", "Si 1.176 0.096 -2.424", "F 1.833 0.579 -3.842", "O 2.519 -0.293 -1.623", "Si 3.278 -1.306 -0.561", "O 0.182 -1.049 -2.971", "Si -0.687 -2.422 -2.672", "O 0.185 -0.415 -0.392", "N -1.195 2.712 0.309", "C -0.703 2.957 1.674", "C -0.145 1.707 2.343", "N 0.999 1.140 1.606", "O 0.020 -2.614 1.272", "O -2.586 -1.621 1.818", "O -2.430 0.375 -0.135", "H 3.107 -0.810 0.821", "H 2.720 -2.672 -0.685", "H 4.715 -1.312 -0.915", "H -1.937 -2.085 -1.956", "H 0.119 -3.369 -1.869", "H -1.009 -3.022 -3.987", "H 1.473 0.445 2.186", "H -0.414 2.576 -0.336", "H -1.695 3.536 -0.029", "H -0.784 -0.219 -0.411", "H -1.546 3.319 2.283", "H 0.070 3.749 1.691", "H -0.927 0.932 2.404", "H 0.131 1.976 3.377", "H 1.696 1.866 1.416", "H 0.020 -3.427 0.745", "H -1.712 -2.045 1.683", "H 0.150 -1.888 0.616", "H -3.001 0.452 -0.913", "H -2.602 -0.904 1.147", "H -2.064 1.311 0.053", "H 0.532 0.228 0.337"]}, "run_times": ["search by a learned potential (OrbMol-v2) plus a model of solvation (37 atoms): 980 s on 32 vCPUs (AMD EPYC).", "convergence of saddles, with the descents to their ends, by B3LYP-D4 in C-PCM water, in PySCF, 15 runs (37 atoms): 154 to 2,588 s each on 16 vCPUs (AMD EPYC, Intel Xeon).", "relaxation of the lowest candidates by B3LYP-D4 in C-PCM water, in PySCF, 5 runs (37 atoms): 256 to 1,051 s each on 16 vCPUs (AMD EPYC).", "vibrations by B3LYP-D4 in C-PCM water, in PySCF, 10 runs (37 atoms): 1,340 to 2,027 s each on 32 vCPUs (AMD EPYC, Intel Xeon).", "def2-TZVPD single points in PySCF, in four functionals in SMD water, and in ωB97M-V also in C-PCM and a vacuum, 15 runs (37 atoms): 991 to 1,664 s each on 8 vCPUs (AMD EPYC, Intel Xeon).", "search by a learned potential (OrbMol-v2) plus a model of solvation, 2 runs (13 to 24 atoms): 125 to 1,442 s each on 16 vCPUs (AMD EPYC).", "relaxation of the lowest candidates by B3LYP-D4 in C-PCM water, in PySCF, 4 runs (3 to 13 atoms): 17 to 294 s each on 4 vCPUs (AMD EPYC).", "vibrations by B3LYP-D4 in C-PCM water, in PySCF, 2 runs (13 to 24 atoms): 110 to 399 s each on 16 vCPUs (AMD EPYC, Intel Xeon).", "relaxation of the lowest candidates by B3LYP-D4 in C-PCM water, in PySCF (24 atoms): 288 s on 8 vCPUs (Intel Xeon).", "search by a learned potential (OrbMol-v2) plus a model of solvation, 3 runs (3 to 10 atoms): 10 to 237 s each on 4 vCPUs (AMD EPYC, Intel Xeon).", "vibrations by B3LYP-D4 in C-PCM water, in PySCF, 3 runs (3 to 10 atoms): 7 to 150 s each on 4 vCPUs (AMD EPYC, Intel Xeon).", "def2-TZVPD single points in PySCF, in four functionals in SMD water, and in ωB97M-V also in C-PCM and a vacuum, 5 runs (3 to 24 atoms): 18 to 461 s each on 4 vCPUs (AMD EPYC, Intel Xeon)."]}